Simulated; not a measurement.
{"subject": "Diffusion of Sc along the coincidence interface of Al(111) with Ti-terminated TiN(111)", "series": ["Solutes and the host's own atoms diffusing along the coincidence interface of Al(111) with Ti-terminated TiN(111), in which the moving element changes", "Diffusion of Sc along interfaces of Al (fcc), in which the liner or cap changes"], "method": "Plane-wave PAW r²SCAN, at a cutoff of 510 eV, with no spin–orbit coupling, zero-point energy, tunnelling or entropy. The periodic cell has 161 sites and one defect, 10.2 Å from its images. Its size is fixed, as are the atoms at its second interface, 13.9 Å away through the Al and 9.6 Å on the other side. The perfect crystal's cell has 108 sites, and meshes that are about as dense. A learned potential proposed the defect's forms and the hops between them, some of several atoms at once, from 4.5 Å into the Al, where heights are negative, to 1.0 Å beyond the interface. The guest wasn't tried on the sites of the TiN or inside that, where it may lie lower. An optimiser of ours then relaxed on r²SCAN's forces the forms that might be lowest, and the forms and saddles of the lowest routes, aiming at 0.03 eV/Å, on 4 k-points and with a Gaussian smearing of 0.25 eV. Those runs had no spin. It passed by those of the host's hops that the potential, corrected by the case's DFT results, put about 0.3 eV or more under their route's top. Hops in which atoms pass from site to site in a ring round the cell were left out. Each relaxed hop was traced from end to end, in steps that move no atom by more than about 1 Å, so a short one may have no points but its ends and its top. No frequencies were calculated. Each energy is a single point on 28 k-points, with a search for lower electronic states, extrapolated from a smearing of 0.15 eV. There the program solves a few k-points and interpolates to the rest, and the search's trials take a coarser mesh. The other methods are such single points on r²SCAN's deciding structures, on 28 k-points, scaled to their own volume of Al: PBEsol (480 eV, lengths × 1.0048) and RPBE (480 eV, lengths × 1.0177). Lengths, charges and moments are r²SCAN's. A route is a chain of hops that carries Sc on without end, at least partly along the named direction, and its migration barrier is its highest point over that defect's lowest form. A guest and its vacancy or extra atom travel together, within about half the cell's width, so routes on which they part are left out. Each activation energy counts from the lowest state in its own cell, so where the interface binds the mover it can have a higher one than the crystal and still carry more. An activation energy adds the cost of forming that defect from the lowest state of Sc in the same cell, with the host's atoms taken from or given to the perfect crystal.", "known_errors": "In random cases without a gap, a second search, twice as hard and on another potential, changed the easiest direction's value by 0.03 eV on average (2% of the mean value), and by over 0.1 eV in 4 of 32, and the other direction's by 0.02 eV on average (1% of the mean value), and by over 0.1 eV in 3 of 32. In tests, mostly of metals' grain boundaries, a new search in a cell of about twice the area changed the easiest direction's value by 0.15 eV on average (8% of the mean value), and by over 0.1 eV in 7 of 12, and the other direction's by 0.13 eV on average (6% of the mean value), and by over 0.1 eV in 3 of 11. One ordered boundary or interface at 0 K isn't a real one, which is more disordered and has many routes.", "lab_check": "This sort missed its lab check, of activation energies along wires' interfaces. Differences between liners or caps were off by 0.39 eV, or 128% of their measured size. Real liners and caps are often amorphous, and ours are crystals.", "clean_interface": {"method": "r²SCAN", "surface_cells_of_wire_and_partner": [13, 12], "angle_between_their_shortest_lattice_vectors_deg": 16.1, "wire_strain_percent": 0, "partner_principal_strains_percent": [-1.7, -1.7], "wire_thickness_A": 13.9, "partner_thickness_A": 9.6, "wire_atoms_in_a_full_layer": 13, "wire_atoms_added_at_the_interface": -1, "wires_outer_layers": [{"atoms": 12, "spacing_from_the_partners_first_layer_A": 2.22}], "pairs_across_the_interface": {"Al-N": {"shortest_A": 3.73}, "Al-Ti": {"shortest_A": 2.75, "within_3.37_A": {"pairs_per_nm2": 40.1, "mean_A": 2.79}}}, "work_of_parting_one_layer_within_the_wire_J_m2": 1.79, "found_by": "learned potentials' searches over translations and the number of the wire's atoms, with the lowest forms relaxed in r²SCAN. The orientation and termination were chosen, and the interface was kept sharp."}, "doubts": ["Some of these results are doubtful; see the notes after them."], "in_the_perfect_crystal": [{"defect": "Sc on a site", "searched": {"PET-MAD": {"starts": 5, "forms": 1}, "r²SCAN": {"forms": 1}}, "forms": [{"form": "A", "Sc": {"neighbours_A": {"Al": [2.86, 2.86, 2.86, 2.86, 2.86, 2.86, 2.86, 2.86, 2.86, 2.86, 2.87, 2.87]}, "next_atom_beyond_those_A": 3.99, "Voronoi_volume_A3": 16.6, "from_the_nearest_Al_site_A": 0.0}, "over_the_lowest_form_eV": {"r²SCAN": 0.0}}], "lowest_form_over_the_lowest_state_of_Sc_here_eV": {"r²SCAN": 0.0, "PBEsol": 0.0, "RPBE": 0.0}}, {"defect": "Sc in place of Al, with one Al vacancy", "searched": {"PET-MAD": {"starts": 20, "forms": 6, "paths": 15}, "r²SCAN": {"forms": 5, "paths": 2}}, "forms": [{"form": "A", "Sc": {"neighbours_A": {"Al": [2.85, 2.86, 2.86, 2.86, 2.86, 2.86, 2.86, 2.86, 2.87, 2.87, 2.87, 2.87]}, "next_atom_beyond_those_A": 3.97, "Voronoi_volume_A3": 16.6, "from_the_nearest_Al_site_A": 0.02}, "emptiest_Al_site_before_it_was_emptied": {"neighbours_A": {"Al": [2.82, 2.82, 2.82, 2.82, 2.82, 2.82, 2.82, 2.82, 2.82, 2.82, 2.82, 2.82]}, "next_atom_beyond_those_A": 3.99, "Voronoi_volume_A3": 15.9}, "nearest_atom_to_that_site_now_A": 2.77, "Sc_to_that_A": 3.97, "over_the_lowest_form_eV": {"r²SCAN": 0.0}}, {"form": "B", "Sc": {"neighbours_A": {"Al": [2.86, 2.86, 2.86, 2.86, 2.86, 2.86, 2.86, 2.86, 2.87, 2.87, 2.87, 2.9]}, "next_atom_beyond_those_A": 3.98, "Voronoi_volume_A3": 16.6, "from_the_nearest_Al_site_A": 0.02}, "emptiest_Al_site_before_it_was_emptied": {"neighbours_A": {"Al": [2.82, 2.82, 2.82, 2.82, 2.82, 2.82, 2.82, 2.82, 2.82, 2.82, 2.82, 2.82]}, "next_atom_beyond_those_A": 3.99, "Voronoi_volume_A3": 15.9}, "nearest_atom_to_that_site_now_A": 2.74, "Sc_to_that_A": 5.63, "over_the_lowest_form_eV": {"r²SCAN": 0.03}}, {"form": "C", "Sc": {"neighbours_A": {"Al": [2.86, 2.86, 2.86, 2.86, 2.86, 2.86, 2.86, 2.87, 2.87, 2.87, 2.87, 2.87]}, "next_atom_beyond_those_A": 3.98, "Voronoi_volume_A3": 16.6, "from_the_nearest_Al_site_A": 0.01}, "emptiest_Al_site_before_it_was_emptied": {"neighbours_A": {"Al": [2.82, 2.82, 2.82, 2.82, 2.82, 2.82, 2.82, 2.82, 2.82, 2.82, 2.82, 2.82]}, "next_atom_beyond_those_A": 3.99, "Voronoi_volume_A3": 15.9}, "nearest_atom_to_that_site_now_A": 2.77, "Sc_to_that_A": 6.31, "over_the_lowest_form_eV": {"r²SCAN": 0.1}}, {"form": "D", "Sc": {"neighbours_A": {"Al": [2.83, 2.84, 2.84, 2.84, 2.86, 2.86, 2.91, 2.91, 2.91, 2.92, 2.96]}, "next_atom_beyond_those_A": 3.75, "Voronoi_volume_A3": 18.4, "from_the_nearest_Al_site_A": 0.16}, "emptiest_Al_site_before_it_was_emptied": {"neighbours_A": {"Al": [2.82, 2.82, 2.82, 2.82, 2.82, 2.82, 2.82, 2.82, 2.82, 2.82, 2.82, 2.82]}, "next_atom_beyond_those_A": 3.99, "Voronoi_volume_A3": 15.9}, "nearest_atom_to_that_site_now_A": 2.66, "Sc_to_that_A": 2.66, "over_the_lowest_form_eV": {"r²SCAN": 0.18}}], "lowest_form_over_the_lowest_state_of_Sc_here_eV": {"r²SCAN": 0.65, "PBEsol": 0.69, "RPBE": 0.57}, "main_hops": [{"hop": 1, "between_forms": ["D", "D"], "atoms_that_move_A": [["Sc", 2.5]], "Sc_at_the_top": {"neighbours_A": {"Al": [2.71, 2.71, 2.71, 2.71, 3.08, 3.09, 3.09, 3.09]}, "next_atom_beyond_those_A": 3.64, "Voronoi_volume_A3": 20.9, "Bader_charge_e": 1.27}, "top_over_its_two_ends_eV": {"r²SCAN": [0.82, 0.82]}, "top_over_the_lowest_form_eV": {"r²SCAN": 1.0}}], "lowest_route_in_any_direction": {"hops_in_a_repeat": 5, "repeat_A": 2.83, "highest_hop": 1, "migration_barrier_eV": {"r²SCAN": 1.0, "PBEsol": 0.95, "RPBE": 0.87}}}, {"defect": "Sc as an interstitial, or on a site beside an interstitial Al atom", "not_calculated": "The learned potential put this defect's forms, and any routes that it found, over 1 eV above another's."}], "at_the_interface": [{"defect": "Sc on a site", "searched": {"PET-MAD": {"starts": 25, "forms": 9}, "r²SCAN": {"forms": 4}}, "forms": [{"form": "A", "Sc": {"height_A": -3.47, "neighbours_A": {"Al": [2.8, 2.84, 2.85, 2.87, 2.88, 2.88, 2.88, 2.89, 2.9, 2.92, 2.95, 3.01]}, "next_atom_beyond_those_A": 3.96, "Voronoi_volume_A3": 17.0, "from_the_nearest_Al_site_A": 0.14}, "over_the_lowest_form_eV": {"r²SCAN": 0.0}}], "lowest_form_over_the_lowest_state_of_Sc_here_eV": {"r²SCAN": 0.0, "PBEsol": 0.0, "RPBE": 0.0}}, {"defect": "Sc in place of Al, with one Al vacancy", "searched": {"PET-MAD": {"starts": 216, "forms": 184, "paths": 321}, "r²SCAN": {"forms": 28, "paths": 20, "further_tops_looked_at": 9}}, "forms": [{"form": "A", "Sc": {"height_A": -2.07, "neighbours_A": {"Al": [3.03, 3.03, 3.03, 3.09, 3.09, 3.09, 3.09, 3.11, 3.14, 3.22, 3.24, 3.31], "Ti": [3.56, 3.61, 3.62]}, "next_atom_beyond_those_A": 3.98, "Voronoi_volume_A3": 22.1, "from_the_nearest_Al_site_A": 1.01}, "emptiest_Al_site_before_it_was_emptied": {"height_A": -3.63, "neighbours_A": {"Al": [2.62, 2.75, 2.75, 2.8, 2.81, 2.81, 2.82, 2.82, 2.84, 2.85]}, "next_atom_beyond_those_A": 3.47, "Voronoi_volume_A3": 16.5}, "nearest_atom_to_that_site_now_A": 1.61, "Sc_to_that_A": 1.61, "over_the_lowest_form_eV": {"r²SCAN": 0.0}}, {"form": "B", "Sc": {"height_A": -3.46, "neighbours_A": {"Al": [2.78, 2.84, 2.84, 2.87, 2.89, 2.9, 2.91, 2.92, 2.93, 2.95, 2.95, 3.02]}, "next_atom_beyond_those_A": 3.94, "Voronoi_volume_A3": 17.2, "from_the_nearest_Al_site_A": 0.13}, "emptiest_Al_site_before_it_was_emptied": {"height_A": -3.52, "neighbours_A": {"Al": [2.73, 2.76, 2.77, 2.81, 2.81, 2.85, 2.85, 2.85, 2.86, 2.87, 2.88]}, "next_atom_beyond_those_A": 3.5, "Voronoi_volume_A3": 16.5}, "nearest_atom_to_that_site_now_A": 2.6, "Sc_to_that_A": 4.91, "over_the_lowest_form_eV": {"r²SCAN": 0.0}}, {"form": "C", "Sc": {"height_A": -3.46, "neighbours_A": {"Al": [2.8, 2.83, 2.85, 2.87, 2.88, 2.89, 2.9, 2.91, 2.92, 2.92, 2.95, 3.01]}, "next_atom_beyond_those_A": 3.93, "Voronoi_volume_A3": 17.1, "from_the_nearest_Al_site_A": 0.11}, "emptiest_Al_site_before_it_was_emptied": {"height_A": -3.55, "neighbours_A": {"Al": [2.66, 2.77, 2.79, 2.79, 2.81, 2.82, 2.83, 2.84, 2.85, 2.87, 3.12, 3.34]}, "next_atom_beyond_those_A": 3.77, "Voronoi_volume_A3": 16.5}, "nearest_atom_to_that_site_now_A": 2.61, "Sc_to_that_A": 4.95, "over_the_lowest_form_eV": {"r²SCAN": 0.01}}, {"form": "D", "Sc": {"height_A": -3.47, "neighbours_A": {"Al": [2.73, 2.77, 2.8, 2.88, 2.9, 2.91, 2.93, 2.95, 2.98, 3.01, 3.08, 3.23]}, "next_atom_beyond_those_A": 3.7, "Voronoi_volume_A3": 17.6, "from_the_nearest_Al_site_A": 0.44}, "emptiest_Al_site_before_it_was_emptied": {"height_A": -3.47, "neighbours_A": {"Al": [2.72, 2.76, 2.81, 2.83, 2.84, 2.85, 2.86, 2.87, 2.87, 2.88, 2.97, 3.08]}, "next_atom_beyond_those_A": 3.96, "Voronoi_volume_A3": 16.5}, "nearest_atom_to_that_site_now_A": 2.47, "Sc_to_that_A": 4.93, "over_the_lowest_form_eV": {"r²SCAN": 0.45}}, {"form": "E", "Sc": {"height_A": -3.46, "neighbours_A": {"Al": [2.72, 2.8, 2.82, 2.83, 2.87, 2.88, 2.92, 2.95, 2.98, 3.05, 3.25]}, "next_atom_beyond_those_A": 3.58, "Voronoi_volume_A3": 18.5, "from_the_nearest_Al_site_A": 0.45}, "emptiest_Al_site_before_it_was_emptied": {"height_A": -3.52, "neighbours_A": {"Al": [2.73, 2.76, 2.77, 2.81, 2.81, 2.85, 2.85, 2.85, 2.86, 2.87, 2.88]}, "next_atom_beyond_those_A": 3.5, "Voronoi_volume_A3": 16.5}, "nearest_atom_to_that_site_now_A": 2.56, "Sc_to_that_A": 3.04, "over_the_lowest_form_eV": {"r²SCAN": 0.59}}, {"form": "F", "Sc": {"height_A": -3.48, "neighbours_A": {"Al": [2.73, 2.78, 2.79, 2.85, 2.93, 3.0, 3.03, 3.03, 3.06, 3.09, 3.3]}, "next_atom_beyond_those_A": 3.45, "Voronoi_volume_A3": 19.5, "from_the_nearest_Al_site_A": 0.62}, "emptiest_Al_site_before_it_was_emptied": {"height_A": -3.63, "neighbours_A": {"Al": [2.62, 2.75, 2.75, 2.8, 2.81, 2.81, 2.82, 2.82, 2.84, 2.85]}, "next_atom_beyond_those_A": 3.47, "Voronoi_volume_A3": 16.5}, "nearest_atom_to_that_site_now_A": 2.22, "Sc_to_that_A": 2.22, "over_the_lowest_form_eV": {"r²SCAN": 0.59}}, {"form": "G", "Sc": {"height_A": -3.49, "neighbours_A": {"Al": [2.72, 2.78, 2.8, 2.84, 2.9, 2.91, 2.98, 2.99, 3.04, 3.08, 3.25]}, "next_atom_beyond_those_A": 3.63, "Voronoi_volume_A3": 19.1, "from_the_nearest_Al_site_A": 0.53}, "emptiest_Al_site_before_it_was_emptied": {"height_A": -3.63, "neighbours_A": {"Al": [2.62, 2.75, 2.75, 2.8, 2.81, 2.81, 2.82, 2.82, 2.84, 2.85]}, "next_atom_beyond_those_A": 3.47, "Voronoi_volume_A3": 16.5}, "nearest_atom_to_that_site_now_A": 2.52, "Sc_to_that_A": 2.64, "over_the_lowest_form_eV": {"r²SCAN": 0.63}}], "main_hops": [{"hop": 1, "between_forms": ["one that isn't listed", "D"], "atoms_that_move_A": [["Al", 2.87]], "Al_at_the_top": {"height_A": -3.45, "neighbours_A": {"Al": [2.6, 2.61, 2.64, 2.69, 2.91, 3.13, 3.15, 3.23]}, "next_atom_beyond_those_A": 3.39, "Voronoi_volume_A3": 20.2}, "top_over_the_lowest_form_eV": {"r²SCAN": 0.94}}, {"hop": 2, "between_forms": ["one that isn't listed", "G"], "atoms_that_move_A": [["Al", 2.98]], "Al_at_the_top": {"height_A": -3.33, "neighbours_A": {"Al": [2.62, 2.65, 2.69, 2.72, 2.73, 2.98, 3.09, 3.16]}, "next_atom_beyond_those_A": 3.53, "Voronoi_volume_A3": 19.9}, "top_over_the_lowest_form_eV": {"r²SCAN": 0.95}}, {"hop": 3, "between_forms": ["G", "F"], "atoms_that_move_A": [["Sc", 2.03]], "Sc_at_the_top": {"height_A": -3.5, "neighbours_A": {"Al": [2.7, 2.74, 2.78, 2.84, 2.93, 3.03, 3.03, 3.18, 3.3]}, "next_atom_beyond_those_A": 3.46, "Voronoi_volume_A3": 20.6}, "top_over_its_two_ends_eV": {"r²SCAN": [0.32, 0.36]}, "top_over_the_lowest_form_eV": {"r²SCAN": 0.95}}, {"hop": 4, "between_forms": ["D", "E"], "atoms_that_move_A": [["Al", 2.57]], "Al_at_the_top": {"height_A": -3.46, "neighbours_A": {"Al": [2.61, 2.63, 2.65, 2.65]}, "next_atom_beyond_those_A": 2.98, "Voronoi_volume_A3": 20.5}, "top_over_its_two_ends_eV": {"r²SCAN": [0.59, 0.45]}, "top_over_the_lowest_form_eV": {"r²SCAN": 1.04}}], "lowest_route_along_[-101]": {"hops_in_a_repeat": 27, "repeat_A": {"[-101]": 9.89, "[1-21]": 2.45}, "highest_hop": 4, "migration_barrier_eV": {"r²SCAN": 1.04, "PBEsol": 0.93, "RPBE": 0.9}}, "lowest_route_along_[1-21]": {"hops_in_a_repeat": 27, "repeat_A": {"[-101]": 9.89, "[1-21]": 2.45}, "highest_hop": 4, "migration_barrier_eV": {"r²SCAN": 1.04, "PBEsol": 0.93, "RPBE": 0.9}}}, {"defect": "Sc as an interstitial, or on a site beside an interstitial Al atom", "not_calculated": "The learned potential put this defect's forms, and any routes that it found, over 1 eV above another's."}], "result": {"in the perfect crystal": {"carried_in_r²SCAN_by": "Sc in place of Al, with one Al vacancy", "activation_energy_eV": {"r²SCAN": 1.64, "PBEsol": 1.63, "RPBE": 1.45}}, "along [-101]": {"carried_in_r²SCAN_by": "Sc in place of Al, with one Al vacancy", "activation_energy_eV": {"r²SCAN": 1.62, "PBEsol": 1.61, "RPBE": 1.46}}, "along [1-21]": {"carried_in_r²SCAN_by": "Sc in place of Al, with one Al vacancy", "activation_energy_eV": {"r²SCAN": 1.62, "PBEsol": 1.61, "RPBE": 1.46}}, "segregation_energy_eV_negative_if_bound": {"r²SCAN": -0.35, "PBEsol": -0.33, "RPBE": -0.31}, "easiest_top_over_the_lowest_state_in_the_perfect_crystal_eV": {"r²SCAN": 1.27, "PBEsol": 1.28, "RPBE": 1.15}, "easiest_direction_less_the_perfect_crystal_eV": {"r²SCAN": -0.02, "PBEsol": -0.02, "RPBE": 0.01}, "agreement": "In r²SCAN, PBEsol and RPBE the difference is within 0.05 eV of zero.", "with_the_segregation_energy_counted": {"about": "That difference plus the segregation energy is the change in the activation energy of the flux of Sc, while it's dilute and in equilibrium with the perfect crystal. A strongly bound one soon fills its sites, and then gains less.", "easiest_direction_less_the_perfect_crystal_eV": {"r²SCAN": -0.37, "PBEsol": -0.35, "RPBE": -0.3}, "agreement": "The methods agree on the sign. In r²SCAN, PBEsol and RPBE that flux has a lower activation energy along the interface. They span 0.07 eV, or 19% of the largest."}, "log10_rates": {"about": "The common logarithm of (kT/h) exp(−E/kT), per second, with that activation energy as E. The prefactor is assumed, and entropies and correlation are left out, so it may be off by a few powers of ten.", "at_100_C": {"easiest direction": {"r²SCAN": -9.0, "PBEsol": -8.9, "RPBE": -6.8, "spread": 2.2}, "perfect crystal": {"r²SCAN": -9.3, "PBEsol": -9.1, "RPBE": -6.7, "spread": 2.6}}, "at_400_C": {"easiest direction": {"r²SCAN": 1.0, "PBEsol": 1.1, "RPBE": 2.2, "spread": 1.2}, "perfect crystal": {"r²SCAN": 0.9, "PBEsol": 0.9, "RPBE": 2.3, "spread": 1.4}}}}, "structures": {"of": "Sc in place of Al, with one Al vacancy, at the interface, relaxed in r²SCAN", "cell_A": [[9.8873, 2.4465, 0.0], [-7.0623, 7.3394, 0.0], [0.0, 0.0, 23.5013]], "interface_at_z_A": 11.75, "symbols": "N N N N N N N N N N N N Ti Ti Ti Ti Ti Ti Ti Ti Ti Ti Ti Ti Al Al Al Al Al Al Al Al Al Al Al Al Al Ti Ti Ti Ti Ti Ti Ti Ti Ti Ti Ti Ti N N N N N N N N N N N N Ti Ti Ti Ti Ti Ti Ti Ti Ti Ti Ti Ti N N N N N N N N N N N N Ti Ti Ti Ti Ti Ti Ti Ti Ti Ti Ti Ti Al Al Al Al Al Al Al Al Al Al Al Al Al Al Al Al Al Al Al Al Al Al Al Al Al Al Al Al Al Al Al Al Al Al Al Al Al Al Al Al Al Al Al Al Al Al Al Al Al Al Al Al Al Al Al Al Al Al Al Al Al Al Sc", "lowest_form_A": [[-0.23, 4.52, 18.96], [-3.74, 8.15, 19.0], [2.59, 3.69, 19.0], [1.87, 6.55, 19.01], [-0.93, 7.37, 18.99], [5.45, 2.89, 19.0], [4.73, 5.71, 18.99], [8.29, 2.08, 19.01], [-2.31, 2.47, 18.96], [-3.04, 5.29, 18.96], [-5.85, 6.09, 19.01], [0.51, 1.65, 18.99], [-0.65, 2.91, 20.14], [-4.19, 6.48, 20.17], [2.17, 2.04, 20.16], [1.37, 4.91, 20.17], [-1.44, 5.74, 20.14], [4.96, 1.28, 20.16], [4.23, 4.07, 20.16], [0.68, 7.84, 20.14], [7.12, 3.33, 20.17], [-3.5, 3.64, 20.14], [3.51, 6.87, 20.14], [-6.95, 7.36, 20.14], [5.38, 4.9, 22.44], [3.92, 7.62, 22.59], [9.14, 2.45, 22.59], [-1.91, 2.46, 22.46], [-3.24, 4.95, 22.46], [-4.95, 7.61, 22.44], [0.88, 2.62, 22.44], [-0.42, 4.86, 22.46], [-1.95, 7.2, 22.44], [3.79, 2.46, 22.42], [2.73, 5.01, 22.44], [1.13, 7.11, 22.59], [6.52, 2.1, 22.44], [-4.19, 6.55, 12.86], [-0.67, 2.88, 12.86], [-1.38, 5.74, 12.86], [4.98, 1.25, 12.85], [2.16, 2.06, 12.85], [1.44, 4.92, 12.84], [0.75, 7.78, 12.85], [4.27, 4.09, 12.86], [3.57, 6.95, 12.85], [0.05, 0.02, 12.87], [7.1, 3.29, 12.86], [-3.5, 3.69, 12.86], [-2.55, 6.96, 14.03], [0.98, 3.29, 14.01], [0.27, 6.14, 14.01], [6.64, 1.65, 14.02], [3.8, 2.46, 14.03], [3.09, 5.32, 14.01], [2.4, 8.18, 14.01], [5.92, 4.5, 14.02], [-4.68, 4.91, 14.02], [1.69, 0.43, 14.03], [-1.13, 1.25, 14.02], [-1.85, 4.1, 14.02], [-3.03, 5.32, 15.24], [0.51, 1.66, 15.24], [-0.2, 4.51, 15.23], [-0.9, 7.36, 15.24], [3.33, 0.84, 15.24], [2.62, 3.69, 15.24], [1.92, 6.55, 15.22], [5.45, 2.87, 15.24], [4.74, 5.72, 15.24], [-5.85, 6.13, 15.24], [8.28, 2.06, 15.24], [-2.32, 2.47, 15.24], [-1.38, 5.73, 16.5], [2.15, 2.06, 16.51], [1.44, 4.92, 16.5], [0.74, 7.77, 16.5], [4.98, 1.25, 16.51], [4.26, 4.09, 16.51], [3.56, 6.95, 16.5], [7.1, 3.28, 16.5], [-3.5, 3.68, 16.5], [-4.21, 6.54, 16.5], [0.04, 0.02, 16.51], [-0.67, 2.87, 16.5], [-1.86, 4.1, 17.76], [-5.38, 7.75, 17.77], [0.97, 3.28, 17.77], [0.26, 6.14, 17.78], [-2.56, 6.95, 17.77], [3.79, 2.46, 17.77], [3.07, 5.32, 17.77], [6.62, 1.66, 17.77], [5.91, 4.5, 17.77], [-4.69, 4.9, 17.78], [2.38, 8.17, 17.78], [-1.14, 1.24, 17.78], [6.54, 4.06, 1.29], [5.15, 6.55, 1.31], [-6.18, 6.58, 1.36], [-0.53, 1.64, 1.31], [-1.92, 4.1, 1.3], [-3.36, 6.56, 1.28], [2.3, 1.67, 1.3], [0.94, 4.09, 1.29], [-0.49, 6.52, 1.3], [5.12, 1.63, 1.29], [3.75, 4.08, 1.3], [2.37, 6.52, 1.36], [0.87, 8.94, 1.35], [-4.78, 5.74, 3.63], [0.87, 0.84, 3.63], [-0.55, 3.27, 3.59], [-1.97, 5.74, 3.59], [-3.38, 8.18, 3.62], [2.28, 3.29, 3.64], [0.87, 5.71, 3.62], [-0.56, 8.17, 3.64], [5.09, 3.28, 3.62], [3.7, 5.72, 3.64], [2.27, 8.18, 3.64], [7.9, 3.28, 3.61], [6.51, 5.73, 3.59], [-3.41, 4.91, 5.92], [-4.83, 7.37, 5.95], [0.82, 2.48, 5.93], [-0.61, 4.91, 5.9], [-2.02, 7.37, 5.94], [3.64, 2.48, 5.98], [2.24, 4.94, 5.98], [0.84, 7.34, 5.96], [6.45, 2.48, 5.93], [5.06, 4.92, 5.95], [3.62, 7.35, 5.95], [9.28, 2.49, 5.91], [-2.01, 2.47, 5.91], [-2.05, 4.09, 8.26], [-3.48, 6.56, 8.26], [2.17, 1.68, 8.3], [0.84, 4.11, 8.21], [-0.62, 6.48, 8.18], [4.99, 1.62, 8.3], [3.65, 4.18, 8.27], [0.73, 8.93, 8.15], [6.43, 4.1, 8.26], [4.97, 6.63, 8.21], [-6.38, 6.56, 8.18], [-0.68, 1.66, 8.24], [-0.24, 4.59, 10.62], [-3.67, 8.14, 10.62], [2.54, 3.68, 10.64], [-0.82, 7.43, 10.65], [5.48, 2.94, 10.64], [4.73, 5.67, 10.67], [-5.78, 6.07, 10.69], [8.38, 2.08, 10.67], [-2.27, 2.48, 10.62], [-2.99, 5.28, 10.64], [0.53, 1.61, 10.65], [2.01, 6.57, 9.68]], "top_of_the_easiest_route_A": [[-0.23, 4.52, 18.96], [-3.74, 8.15, 19.0], [2.59, 3.69, 19.0], [1.87, 6.55, 19.01], [-0.93, 7.37, 18.99], [5.45, 2.89, 19.0], [4.73, 5.71, 18.99], [8.29, 2.08, 19.01], [-2.31, 2.47, 18.96], [-3.04, 5.29, 18.96], [-5.85, 6.09, 19.01], [0.51, 1.65, 18.99], [-0.65, 2.91, 20.14], [-4.19, 6.48, 20.17], [2.17, 2.04, 20.16], [1.37, 4.91, 20.17], [-1.44, 5.74, 20.14], [4.96, 1.28, 20.16], [4.23, 4.07, 20.16], [0.68, 7.84, 20.14], [7.12, 3.33, 20.17], [-3.5, 3.64, 20.14], [3.51, 6.87, 20.14], [-6.95, 7.36, 20.14], [5.38, 4.9, 22.44], [3.92, 7.62, 22.59], [9.14, 2.45, 22.59], [-1.91, 2.46, 22.46], [-3.24, 4.95, 22.46], [-4.95, 7.61, 22.44], [0.88, 2.62, 22.44], [-0.42, 4.86, 22.46], [-1.95, 7.2, 22.44], [3.79, 2.46, 22.42], [2.73, 5.01, 22.44], [1.13, 7.11, 22.59], [6.52, 2.1, 22.44], [-4.25, 6.56, 12.84], [-0.7, 2.88, 12.85], [-1.41, 5.75, 12.85], [4.93, 1.26, 12.87], [2.13, 2.08, 12.83], [1.4, 4.92, 12.88], [0.69, 7.8, 12.9], [4.23, 4.11, 12.87], [3.51, 6.96, 12.88], [-0.0, 0.03, 12.86], [7.06, 3.31, 12.88], [-3.54, 3.71, 12.85], [-2.59, 6.96, 14.02], [0.95, 3.28, 14.02], [0.23, 6.15, 14.04], [6.58, 1.68, 14.04], [3.76, 2.48, 14.03], [3.05, 5.33, 14.04], [2.35, 8.19, 14.04], [5.88, 4.52, 14.04], [-4.72, 4.93, 14.02], [1.65, 0.44, 14.01], [-1.17, 1.26, 14.03], [-1.88, 4.11, 14.02], [-3.06, 5.33, 15.23], [0.48, 1.66, 15.23], [-0.23, 4.52, 15.24], [-0.94, 7.37, 15.25], [3.3, 0.84, 15.24], [2.59, 3.7, 15.24], [1.89, 6.56, 15.25], [5.42, 2.88, 15.25], [4.71, 5.74, 15.24], [-5.88, 6.14, 15.24], [8.25, 2.07, 15.25], [-2.35, 2.48, 15.24], [-1.4, 5.74, 16.5], [2.13, 2.06, 16.51], [1.42, 4.92, 16.51], [0.71, 7.78, 16.51], [4.95, 1.25, 16.51], [4.24, 4.1, 16.51], [3.54, 6.96, 16.51], [7.08, 3.29, 16.51], [-3.52, 3.69, 16.5], [-4.22, 6.54, 16.5], [0.02, 0.02, 16.51], [-0.69, 2.88, 16.5], [-1.87, 4.1, 17.76], [-5.39, 7.76, 17.77], [0.96, 3.28, 17.77], [0.25, 6.14, 17.78], [-2.57, 6.96, 17.77], [3.78, 2.47, 17.78], [3.06, 5.32, 17.78], [6.62, 1.66, 17.78], [5.9, 4.5, 17.78], [-4.7, 4.91, 17.78], [2.37, 8.18, 17.79], [-1.15, 1.24, 17.78], [6.68, 4.01, 1.27], [5.28, 6.51, 1.3], [-6.02, 6.54, 1.36], [-0.38, 1.6, 1.29], [-1.78, 4.05, 1.29], [-3.2, 6.52, 1.3], [2.46, 1.62, 1.29], [1.08, 4.05, 1.27], [-0.36, 6.48, 1.31], [5.28, 1.58, 1.3], [3.9, 4.04, 1.29], [2.51, 6.48, 1.35], [1.03, 8.89, 1.36], [-4.54, 5.67, 3.6], [1.1, 0.78, 3.59], [-0.33, 3.22, 3.55], [-1.73, 5.66, 3.59], [-3.12, 8.12, 3.62], [2.53, 3.21, 3.59], [1.1, 5.63, 3.61], [-0.32, 8.08, 3.63], [5.32, 3.2, 3.63], [3.94, 5.63, 3.62], [2.51, 8.09, 3.63], [8.14, 3.21, 3.59], [6.74, 5.65, 3.57], [-3.06, 4.82, 5.88], [-4.49, 7.28, 5.88], [1.11, 2.35, 5.83], [-0.25, 4.81, 5.93], [-1.67, 7.25, 5.95], [3.96, 2.34, 6.06], [2.55, 4.73, 5.93], [1.16, 7.19, 5.94], [6.79, 2.35, 5.94], [5.4, 4.81, 5.96], [4.0, 7.24, 5.89], [9.61, 2.36, 5.85], [-1.68, 2.38, 5.88], [-1.58, 4.0, 8.25], [-3.08, 6.57, 8.22], [2.0, 2.8, 8.29], [-0.18, 6.34, 8.3], [5.43, 1.47, 8.33], [4.34, 3.96, 8.36], [1.21, 8.76, 8.16], [6.98, 3.92, 8.24], [5.62, 6.5, 8.24], [-5.82, 6.51, 8.05], [-0.28, 1.48, 8.1], [-0.24, 4.53, 10.6], [-3.76, 8.16, 10.52], [2.6, 3.85, 10.65], [1.65, 6.65, 10.74], [-0.99, 7.44, 10.67], [5.45, 2.92, 10.68], [4.66, 5.75, 10.66], [-5.97, 6.08, 10.63], [8.22, 2.16, 10.68], [-2.33, 2.55, 10.64], [-3.06, 5.32, 10.63], [0.53, 1.66, 10.62], [2.79, 6.31, 8.29]]}, "notes_on_the_results": {"doubts": ["For Sc in place of Al, with one Al vacancy, at the interface: in this narrow cell it can travel through its periodic image, by a closed row of displaced atoms or by leaving a part of itself behind, which is no lone defect's route. Such forms, and the hops whose proposed paths do so, were set aside, though one such form lies 0.23 eV lower in r²SCAN, at the relaxations' settings. "]}, "run_times": ["search for forms and paths on the learned potential PET-MAD, 23 runs (107 to 161 atoms): 2 to 4,457 s each on 8 vCPUs (AMD EPYC, Intel Xeon).", "search for forms and paths on the learned potential PET-MAD, 3 runs (160 to 162 atoms): 436 to 6,048 s each on 16 vCPUs (Intel Xeon).", "force constants on the learned potential PET-MAD, from which DFT's optimiser starts, 16 runs (160 to 161 atoms): 46 to 598 s each on 8 vCPUs (AMD EPYC, Intel Xeon).", "r²SCAN relaxations of forms, paths and saddles in the DFT code, 22 runs (160 to 161 atoms): 10 to 114 s each on one H100.", "r²SCAN single point, with a search for lower electronic states, in the DFT code, 18 runs (107 to 161 atoms): 17 to 45 s each on one H100.", "PBEsol stresses of the perfect crystal, for its lattice, in the DFT code (1 atoms): 4 s on 16 vCPUs (AMD EPYC).", "PBEsol single point, with a search for lower electronic states, in the DFT code, 8 runs (107 to 161 atoms): 13 to 43 s each on one H100.", "RPBE stresses of the perfect crystal, for its lattice, in the DFT code (1 atoms): 4 s on 16 vCPUs (AMD EPYC).", "RPBE single point, with a search for lower electronic states, in the DFT code, 8 runs (107 to 161 atoms): 13 to 28 s each on one H100.", "r²SCAN single point, with a search for lower electronic states, in the DFT code (161 atoms): 33 s on one H200.", "PBEsol single point, with a search for lower electronic states, in the DFT code (161 atoms): 21 s on one H200.", "RPBE single point, with a search for lower electronic states, in the DFT code (161 atoms): 19 s on one H200.", "r²SCAN relaxations of forms, paths and saddles in the DFT code, 6 runs (107 to 108 atoms): 94 to 294 s each on 8 vCPUs (AMD EPYC 9755).", "r²SCAN single point, with a search for lower electronic states, in the DFT code (108 atoms): 138 s on 8 vCPUs (AMD EPYC).", "PBEsol single point, with a search for lower electronic states, in the DFT code (108 atoms): 62 s on 8 vCPUs (AMD EPYC).", "RPBE single point, with a search for lower electronic states, in the DFT code (108 atoms): 65 s on 8 vCPUs (AMD EPYC)."]}